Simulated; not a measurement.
{"fragment": "CH3C(C)(O)O", "formula": "C3H3O2", "face": "Ir(100)", "about": "Part of a network of reactions for the thermal atomic layer deposition of Ir on itself. The slab was cut from the crystal at rev-vdW-DF2's lattice (a = 3.859 Å), and is 7.7 Å thick, with its lowest 60% of atoms held. In rev-vdW-DF2 its surface energy is 22% above that of the lowest face that was tried, (111). In rev-vdW-DF2's tests of this slab with Cl, CO and an adatom, a finer k-mesh than the energies' moved an energy of adsorption by up to 0.009 eV (0.5%), a wider cell (where the site was the same) by 0.02 eV (0.9%), and more held layers by 0.06 eV (3.3%), where the percentages are of those energies' mean size. This face is as it was cut. A real clean Ir(100) takes on a denser, nearly hexagonal top layer, which many adsorbates undo, and which wasn't calculated.", "method": "Plane-wave PAW DFT. rev-vdW-DF2 made the structures and vibrations, from starts that learned potentials proposed, and r²SCAN+rVV10, optB88-vdW and RPBE are single points on those structures. optB88-vdW is close kin to rev-vdW-DF2, so their agreement shows little, and RPBE has no dispersion, so it binds large fragments too weakly. A star marks what is adsorbed. Each fragment is alone in its cell on a clean face, where a film that grows is crowded and rough. Energies are electronic, with no zero-point energy unless they say so. The slab is Ir80, with its lowest 48 atoms held, in a cell of 1.19 nm² by 25 Å, with a dipole correction. Its k-mesh is 2×2 shifted for structures and 3×3 shifted for energies, which are extrapolated from a Gaussian smearing of 0.2 eV. Each energy had a search for lower electronic states. rev-vdW-DF2's also tested for a magnet, and the other methods have spin only where it found one. Free molecules and solids were relaxed in rev-vdW-DF2 too, in cells and meshes of their own, and each method has one cutoff for them and the slab. Atoms count as bonded within 1.22 times the sum of their covalent radii plus 0.1 Å, and hollows of different stacking aren't told apart. Wavenumbers are with the slab held still, so by the reduced mass the stretch of a bond to one of its atoms is too low, by up to about half where that atom is much the lighter.", "search": "The learned potential PET-MAD relaxed 112 starts, which were made by docking it at random sites. It then tried 96 changes to the lowest. Another learned potential relaxed 144 more starts. DFT relaxed 4 of the proposed structures.", "known_errors": ["Against 9 binding energies of H, O and small molecules on Ru, Rh and Ir, derived from measurements, the mean absolute error was 0.33 eV (29% of the mean size) in rev-vdW-DF2, 0.49 (43%) in r²SCAN+rVV10, 0.33 (29%) in optB88-vdW and 0.29 (25%) in RPBE. In rev-vdW-DF2, all of them were too strong. RPBE's error is mostly that of NH₃ and two alkanes, which it binds too weakly or not at all. In rev-vdW-DF2, 7 differences between them of over 0.2 eV (0.61 on average) were 25% off, and 100% had the right sign. So rev-vdW-DF2 missed our pass mark (0.2 eV and 25%, with differences under 50% off and 85% right in sign). Trends between faces are barely tested. No measured case had a halogen, a precursor or a large ligand, or was on Mo or a compound.", "A random 75 early fragments were searched again, about three times as hard and from another seed. In rev-vdW-DF2 that found a state over 0.1 eV lower (3% of a mean formation energy) in 6 of them, by at most 0.8 eV. The larger ones among them had had about 50 to 65 starts on PET-MAD, where later ones have 112."], "first_starts_that_became_something_else_on_PET-MAD": {"CH3C(C)O* + O*": 14, "CH3C(O)CO*": 10, "CH3C(O)OC*": 2, "CH3CO* + CO*": 2, "others": 3}, "formation_energy_eV": {"reaction": "3 CH4(g) + 2 H2O(g) → CH3C(C)(O)O* + 6.5 H2(g)", "rev-vdW-DF2": 3.55, "r²SCAN+rVV10": 3.83, "optB88-vdW": 3.49, "RPBE": 5.13, "range": "1.64 eV, 41% of their mean size (0.34 eV without RPBE)", "signs": "agree"}, "in_rev-vdW-DF2": {"bonded": "C to 2 Ir; O to 1 Ir (×2)", "bonds_to_the_slab_Å": {"C1–Ir(s)": [1.93, 1.93], "O7–Ir(s)": [1.97], "O8–Ir(s)": [1.97]}, "own_bonds_Å": {"C1–C2": 1.55, "C2–C3": 1.51, "C3–H4": 1.1, "C3–H5": 1.1, "C3–H6": 1.1, "C2–O7": 1.41, "C2–O8": 1.41}, "bader_charge_e": -0.97, "bader_charges_e": {"C1": -0.33, "C2": 0.98, "C3": 0.03, "H4": 0.03, "H5": 0.04, "H6": 0.03, "O7": -0.88, "O8": -0.88}, "work_function_eV": {"clean": 5.81, "with_it": 5.57}, "d_band_centre_of_the_bonded_atoms_when_clean_eV": -2.02, "largest_move_of_a_slab_atom_Å": 0.14, "wavenumbers_cm-1": "149 167 185 193 202 349 386 444 549 574 629 653 786 833 907 1052 1064 1142 1343 1422 1422 2962 3045 3045", "poses_and_their_eV_above_it_on_the_structures_mesh": [["C to 2 Ir; O to 1 Ir (×2)", 0.0], ["C to 2 Ir; O to 2 Ir; O to 1 Ir", 0.33], ["C to 2 Ir; O to 2 Ir (×2)", 0.38]], "structure_Å": "C1 0.00 0.00 1.31; C2 0.00 1.18 2.31; C3 0.00 0.76 3.77; H4 0.90 0.16 3.98; H5 0.00 1.66 4.40; H6 -0.90 0.16 3.98; O7 1.14 1.96 2.03; O8 -1.14 1.96 2.03; Ir(s) -1.38 -0.61 0.11; Ir(s) 1.38 -0.61 0.11; Ir(s) 1.44 2.20 0.10; Ir(s) -1.44 2.20 0.10"}, "run_times": ["a search for a fragment's poses with the learned potential PET-MAD (88 atoms): 757 s on 16 vCPUs (AMD EPYC).", "relaxations with a learned potential, and not DFT (88 atoms): 10 s on one shared H100.", "rev-vdW-DF2 relaxation of a slab, 5 runs (80 to 88 atoms): 58 to 125 s each on 16 vCPUs (AMD EPYC, Intel Xeon).", "rev-vdW-DF2 single point on a slab, with a search for lower electronic states, 3 runs (80 to 88 atoms): 29 to 1,304 s each on 16 vCPUs (AMD EPYC, Intel Xeon).", "r²SCAN+rVV10 single point on a slab, with a search for lower electronic states, 2 runs (80 to 88 atoms): 193 to 319 s each on 16 vCPUs (AMD EPYC).", "optB88-vdW single point on a slab, with a search for lower electronic states, 2 runs (80 to 88 atoms): 49 to 171 s each on 16 vCPUs (AMD EPYC, Intel Xeon).", "RPBE single point on a slab, with a search for lower electronic states, 2 runs (80 to 88 atoms): 56 to 185 s each on 16 vCPUs (AMD EPYC, Intel Xeon).", "rev-vdW-DF2 force constants of an adsorbate by finite differences in the DFT code, 2 runs (88 atoms): 606 to 1,424 s each on 16 vCPUs (AMD EPYC, Intel Xeon)."]}